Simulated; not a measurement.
{"formula": "Sr2Mg3Zn2", "space_group": "C2/m", "property": "electric field gradients and quadrupole couplings", "method": {"name": "r²SCAN", "program": "dft", "known_error": "In our tests on 74 crystals, 83 quadrupole couplings of various elements lay typically 10% from the measured ones, and within 25% four times in five, though small ones can be far off."}, "notes": ["The gradients are for atoms at rest. Vzz is the tensor's principal value of largest size. A coupling is the size of eQVzz/h, for the isotope's tabulated quadrupole moment Q (Stone, IAEA, INDC(NDS)-0833, 2021). A site's number counts its element's sites in the structure's order."], "caution": "Some of these results are doubtful; see the notes after them.", "structure": {"cell": {"a": 11.678, "b": 4.596, "c": 8.053, "beta": 118.36}, "sites": [["Sr", "4i", 0.3634, 0, 0.2255], ["Mg", "2a", 0, 0, 0], ["Mg", "4i", 0.145, 0, 0.4315], ["Zn", "4i", 0.3596, 0, 0.7982]], "relaxed_in": "r²SCAN", "starting_structure": "a calculated one from the Alexandria database"}, "values": {"sites": {"Sr": {"Vzz_1e21_V_per_m2": 4.33, "asymmetry": 0.73, "isotope": "87Sr", "quadrupole_coupling_size_MHz": 31.9, "highest_NQR_line_MHz": 5.08}, "Mg1": {"Vzz_1e21_V_per_m2": 1.66, "asymmetry": 0.11, "isotope": "25Mg", "quadrupole_coupling_size_MHz": 7.99, "highest_NQR_line_MHz": 2.39}, "Mg2": {"Vzz_1e21_V_per_m2": 0.77, "asymmetry": 0.4, "isotope": "25Mg", "quadrupole_coupling_size_MHz": 3.68, "highest_NQR_line_MHz": 1.07}, "Zn": {"Vzz_1e21_V_per_m2": 2.17, "asymmetry": 0.76, "Vzz_axis": "at 61° to its shortest bond (to Mg)", "isotope": "67Zn", "quadrupole_coupling_size_MHz": 6.4, "highest_NQR_line_MHz": 1.76}}}, "ground_state": {"method": "r²SCAN", "program": "dft", "energy_above_hull_meV_per_atom": 17, "magnetic_order": "none"}, "notes_on_the_results": {"notes": ["At Sr, Mg1 and Mg2, a coarser mesh of k-points may change the gradient by up to a quarter, or by 0.04 × 10²¹ V/m² where it is small."]}, "run_times": {"this_property": ["r²SCAN single point with electric field gradients, 2 runs (7 atoms): 14 s (960 k-points) and 22 s (2,112 k-points) on 16 vCPUs (AMD EPYC)."]}}